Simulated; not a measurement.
{"formula": "Ba3SbP", "space_group": "Cmmm", "property": "orbital make-up of the electronic states", "method": {"name": "r²SCAN+rVV10, with Löwdin's projections of the states", "program": "our DFT code", "known_error": "In our tests on 61 crystals, our DFT code and VASP agreed within 0.05 eV on a centre and 1 point on a share nine times in ten, but another choice of orbitals often changes a share by 10 to 60% of itself, and typically moves a centre by 0.1 eV, or by 0.3 for an early metal's d and 0.7 for a metal's p."}, "notes": ["Our DFT code projects the states on free atoms' orbitals, made orthogonal by Löwdin's method, and our own script averages over energy, so counts and shares are approximate.", "A shell's centre is the mean energy of the middle 80% of its filled states, over all its element's atoms, and its marks are the means around their 10% and 90% points. Its count includes its share of the bonds, so a formally empty shell has one too.", "Energies are from the valence-band top, and states are counted down to −17 eV. A shell may have gaps between its marks, so its centre is a mean and needn't be a level. Weight in a distant band can pull a mark far out, and the centre too.", "The shares of the highest filled and the lowest empty state are means over any states that are degenerate with them. Those within 0.3 eV can differ, since a flatter band nearby can outweigh that state.", "The rest of the states lies in shells that aren't named, such as most elements' outer s, or in no orbital, as between the atoms. Most metals' empty p shells aren't projected on, so their neighbours' counts and shares take in part of that weight.", "The empty d shell of Ba is projected on for the shares, and not for the counts.", "The d shell of Ba is wide enough to take in part of the neighbours' states, so its weight in the filled states can be too high.", "These states are calculated without spin–orbit coupling, which would split Ba 5p and Sb 5p, and could mix or swap the make-up of the band edges."], "caution": "The crystal's structure or ground state is in some doubt; see the notes after the results.", "values": {"filled_shells": {"Ba 5p": {"electrons_per_atom": 6.0, "centre_eV": -13.89, "lower_mark_eV": -14.3, "upper_mark_eV": -13.6}, "Sb 5s": {"electrons_per_atom": 1.8, "centre_eV": -8.13, "lower_mark_eV": -8.4, "upper_mark_eV": -7.9}, "Sb 5p": {"electrons_per_atom": 4.9, "centre_eV": -1.34, "lower_mark_eV": -2.1, "upper_mark_eV": -0.6}, "P 3p": {"electrons_per_atom": 5.0, "centre_eV": -1.47, "lower_mark_eV": -2.2, "upper_mark_eV": -0.9}}, "shares_within_0.3_eV_of_the_valence_band_top_percent": {"Sb 5p": 62, "P 3p": 17, "Ba 5d": 17, "the rest": 4}, "shares_within_0.3_eV_of_the_conduction_band_bottom_percent": {"Ba 5d": 67, "Sb 5s": 5, "Sb 5p": 4, "P 3p": 3, "the rest": 21}, "shares_of_the_highest_filled_state_percent": {"Sb 5p": 66, "P 3p": 24, "Ba 5d": 5, "the rest": 4}, "shares_of_the_lowest_empty_state_percent": {"Ba 5d": 63, "Sb 5s": 9, "the rest": 28}}, "structure": {"cell": {"a": 10.999, "b": 16.091, "c": 4.676}, "sites": [["Ba", "4i", 0, 0.3442, 0], ["Ba", "8q", 0.1899, 0.1176, 0.5], ["Sb", "2a", 0, 0, 0], ["Sb", "2c", 0.5, 0, 0.5], ["P", "4e", 0.25, 0.25, 0]], "relaxed_in": "r²SCAN+rVV10", "starting_structure": "a calculated one from the Alexandria database"}, "ground_state": {"method": "r²SCAN+rVV10", "program": "our DFT code", "energy_above_hull_meV_per_atom": 86, "magnetic_order": "none"}, "notes_on_the_results": {"notes": ["The highest energy at which Ba 5p holds most of the states is −13.53 eV, and the next band begins 4.50 eV above that.", "The remaining notes are on the crystal's structure and ground state.", "Another structure of this formula, one from Alexandria in space group P2_1/c, lies 56 meV per atom below the crystal.", "In r²SCAN+rVV10, a gap as narrow as this crystal's is often half the real one, or less."]}, "run_times": {"this_property": ["Our DFT code, r²SCAN+rVV10 single point with density of states, 2 runs (10 atoms, 128 k-points, 432-point k-mesh for the density of states): 28 to 34 s each on 16 vCPUs (AMD EPYC).", "Of these, the runs added for the analysis of the shells (methods run: r²SCAN+rVV10) used 9.1 vCPU-minutes.", "Of these, the runs added for the analysis of the band edges (methods run: r²SCAN+rVV10) used 7.5 vCPU-minutes.", "A calculation may also rest on runs that weren't added for it."]}}